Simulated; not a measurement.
{"formula": "Sm2O2Te", "space_group": "I4/mmm", "property": "lattice thermal conductivity", "of": {"temperature_K": 600}, "method": {"name": "the phonons' Boltzmann equation with three-phonon, four-phonon and isotope scattering, and wave-like tunnelling between branches, on forces from r²SCAN", "program": "Our DFT code, phono3py 4.13 and FourPhonon 1.3, with our own scripts for the force constants", "known_error": "In our test of r²SCAN near 300 K on 44 crystals that are bonded in three dimensions, it lay typically 13% above single crystals' measured values and 50% above polycrystals', and one in ten was off by a factor of 2."}, "notes": ["The conductivity is a mean over directions, for the perfect lattice as it is at 0 K, whether or not that survives to this temperature.", "The force constants were fitted to the forces in 102 randomly displaced supercells, with Born charges found by perturbation theory in our DFT code with r²SCAN.", "The strongest bonds set the cubic forces' share, which says little of a loosely held atom.", "The carriers' medians are weighted by the heat that each mode carries, and that of the free path needn't be the product of the other two. These medians follow whichever modes still carry the heat, so more scattering can raise them.", "The carriers' speed along a direction is only its part that way, and the figures that name no direction are of the mean.", "Branches are counted from the lowest at each wavevector.", "The phonons' mesh has 2,890 wavevectors, and a listed mode's share of the heat is that of all its equivalent wavevectors together. The modes nearest Γ also stand for the longer waves that the mesh misses, so their shares, and those of the lowest frequencies, depend on the mesh. The four-phonon rates are sampled at random, so the lifetime and share of a mode that is scattered mostly that way can be far off.", "Tunnelling between branches is in the conductivity, and is left out of the shares of the heat and of the medians.", "The 4f levels of Sm, which scatter phonons and hold heat in a real crystal, are left out.", "Wavevectors q are in the reciprocal axes of the conventional cell.", "Our tests of these vibrations against measurement had no crystal with a partly filled 4f shell in the core.", "The values leave out spin–orbit coupling.", "The remaining notes are on the crystal's structure and ground state.", "Sm is calculated as trivalent, with its 4f electrons held in the core, so their moment and levels are left out. Its PAW file is pslibrary's, regenerated with an added f projector that was set by agreement with VASP.", "Sm's empty 4f level may really lie below the conduction band, and narrow the gap.", "The gap in r²SCAN is typically 20 to 30% too narrow, by our tests.", "The ground state's values with spin–orbit coupling are our DFT code's without it, plus the changes that VASP finds in r²SCAN, since our DFT code can't add it with our PAW files that hold 4f electrons in the core."], "values": {"conductivity_W_per_m_K": 2.9, "conductivity_by_axis_W_per_m_K": {"a": 3.8, "b": 3.8, "c": 1.2}, "isotopically_pure_conductivity_W_per_m_K": 3.0, "conductivity_in_100_nm_grains_W_per_m_K": 2.6, "conductivity_by_axis_within_one_100_nm_grain_W_per_m_K": {"a": 3.4, "b": 3.4, "c": 0.94}, "frequency_below_which_heat_is_carried_in_100_nm_grains_cm-1": {"50%": 90, "90%": 419}, "percent_of_heat_by_the_lowest_three_branches_in_100_nm_grains": 45, "lattice_thermal_diffusivity_mm2_per_s": 1.5, "isochoric_heat_capacity_MJ_per_m3_K": 1.95, "heat_carriers": {"median_free_path_nm": 3.6, "median_speed_km_per_s": 2.4, "median_lifetime_ps": 2.0, "percent_of_heat_capacity_that_carries_half_the_heat": 10}, "heat_carriers_along_the_best_direction": {"median_speed_km_per_s": 1.9, "median_lifetime_ps": 1.8, "percent_of_heat_capacity_that_carries_half_the_heat": 6.6}, "heat_carriers_along_the_worst_direction": {"median_speed_km_per_s": 1.9, "median_lifetime_ps": 5.5, "percent_of_heat_capacity_that_carries_half_the_heat": 0.34}, "frequency_below_which_heat_is_carried_cm-1": {"50%": 81, "90%": 412}, "percent_of_heat_by_frequency_cm-1": {"0 to 50": 30, "50 to 100": 29, "100 to 150": 10, "150 to 200": 4, "200 to 250": 0, "250 to 300": 0, "300 to 350": 2, "350 to 400": 11, "400 to 450": 8, "450 to 500": 3, "over 500": 3}, "percent_of_heat_by_branch": {"1": 11, "2": 23, "3": 18, "4": 6, "5": 4, "6": 3, "7 to 15": 36}, "modes_that_carry_the_most_heat": [{"branch": 3, "at": "q = (1/17, 0, 0)", "equivalent_wavevectors": 4, "frequency_cm-1": 24, "speed_km_per_s": 4.8, "lifetime_ps": 44, "percent_of_heat": 3.8}, {"branch": 2, "at": "q = (1/17, 0, 1/5)", "equivalent_wavevectors": 8, "frequency_cm-1": 19, "speed_km_per_s": 2.7, "lifetime_ps": 44, "percent_of_heat": 2.2}, {"branch": 2, "at": "q = (1/17, 1/17, 0)", "equivalent_wavevectors": 4, "frequency_cm-1": 21, "speed_km_per_s": 3.0, "lifetime_ps": 55, "percent_of_heat": 1.6}, {"branch": 3, "at": "q = (0, 0, 1/5)", "equivalent_wavevectors": 2, "frequency_cm-1": 22, "speed_km_per_s": 4.1, "lifetime_ps": 38, "percent_of_heat": 1.3}, {"branch": 2, "at": "q = (1/17, 0, 0)", "equivalent_wavevectors": 4, "frequency_cm-1": 13, "speed_km_per_s": 2.6, "lifetime_ps": 45, "percent_of_heat": 1.2}, {"branch": 3, "at": "q = (1/17, 1/17, 0)", "equivalent_wavevectors": 4, "frequency_cm-1": 31, "speed_km_per_s": 4.2, "lifetime_ps": 17, "percent_of_heat": 1.0}, {"branch": 3, "at": "q = (1/17, 0, 1/5)", "equivalent_wavevectors": 8, "frequency_cm-1": 28, "speed_km_per_s": 3.9, "lifetime_ps": 8.0, "percent_of_heat": 0.8}, {"branch": 2, "at": "q = (2/17, 1/17, 1/5)", "equivalent_wavevectors": 16, "frequency_cm-1": 32, "speed_km_per_s": 2.6, "lifetime_ps": 11, "percent_of_heat": 0.8}], "heat_capacity_weighted_anharmonic_linewidth_percent_of_frequency": 3.5, "cubic_forces_at_classical_thermal_displacements_percent_of_harmonic": 21, "four_phonon_percent_of_heat_carrying_phonons_scattering": 20, "tunnelling_percent_of_conductivity": 6}, "structure": {"cell": {"a": 4.003, "c": 12.748}, "sites": [["Sm", "4e", 0, 0, 0.339], ["O", "4d", 0, 0.5, 0.25], ["Te", "2a", 0, 0, 0]], "relaxed_in": "r²SCAN", "starting_structure": "a measured one from the Crystallography Open Database"}, "ground_state": {"method": "r²SCAN", "program": "our DFT code", "energy_above_hull_meV_per_atom": 0, "magnetic_order_without_4f_moments": "none"}, "notes_on_the_results": {"notes": ["The conductivity would be 30% higher without four-phonon scattering, and 3% lower in the relaxation-time approximation.", "Our own correction for the longest sound waves, which phono3py's mesh samples poorly, gives 5% of the conductivity.", "The grains' walls are taken to scatter every phonon. The conductivity in grains includes 0.18 W/(m K) of tunnelling, which was calculated again with the walls' scattering added to the modes' widths. The values by axis within one grain include tunnelling.", "Tunnelling isn't calculated again for the mean values without four-phonon scattering and with one isotope of each element, but is held at 0.18 W/(m K).", "By the fitted force constants, the lowest optical mode at Γ is 67 cm⁻¹, moving the atoms mostly perpendicular to c, with 72% of its kinetic energy on Te and 26% on Sm; and the lowest mode of the waves that double the cell, at q = (1/2, 0, 1/2), is 26 cm⁻¹, moving the atoms mostly perpendicular to c, with 100% of its kinetic energy on Te. Under 40 cm⁻¹ the fit can be off by tens of cm⁻¹, and can hide a weak instability. A mode can be low because its atoms are heavy, so these shares needn't show which atom is held most loosely.", "A separate calculation of its harmonic spectrum, by frozen waves, found no imaginary mode at its own wavevectors."]}, "run_times": {"this_property": ["Drawing of randomly displaced supercells: 1 s on 4 vCPUs (Intel Xeon).", "Our DFT code, r²SCAN single point, 102 runs: from 13 s (20 atoms, 12 k-points) to 40 s (30 atoms, 12 k-points) on 4 vCPUs, summing to 40 min.", "Our DFT code, r²SCAN single point, 4 runs (30 atoms): from 14 s (3×3×3 k-mesh) to 24 s (36 k-points) on 16 vCPUs (AMD EPYC), summing to 82 s.", "Our DFT code, r²SCAN DFPT permittivity and Born charges with their ground state (5 atoms, 147 k-points, 256-point k-mesh for the field's response in a reduced basis, 1,440-point k-mesh for the sum of the electric susceptibility): 3.1 min on 4 vCPUs (AMD EPYC).", "phono3py and FourPhonon, phonon Boltzmann transport with three-phonon scattering and randomly sampled four-phonon processes, after a fit of force constants to given forces (5 atoms, 2,890 three-phonon q-points): 2.3 min on 16 vCPUs (AMD EPYC).", "Together these used 3.9 vCPU-hours."]}}